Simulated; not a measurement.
{"formula": "Dy2B4O9", "space_group": "P-1", "property": "band gap", "method": {"name": "HSE06, without phonons or spin–orbit coupling", "program": "our DFT code"}, "notes": ["HSE06's band edges were sought on its k-mesh, at points where the ground state's bands lie at or near their edges, and where its own levels pointed to a narrower gap. So a place that symmetry doesn't fix is usually taken from those bands, and is only rough.", "Real 4f levels can lie within the gap, and absorb light below it.", "Coordinates of k are in the reciprocal axes of the conventional cell.", "The remaining notes are on the crystal's structure and ground state.", "The measured crystal that matches it was made under high pressure, and may be only metastable at normal pressure.", "Dy is calculated as trivalent, with its 4f electrons held in the core, so their moment and levels are left out. Its PAW file is pslibrary's, regenerated with an added f projector that was set by agreement with VASP."], "values": {"band_gap_eV": 7.52, "gap_type": "indirect", "valence_top_at": "zone-boundary point k = (0, 0.5, −0.5)", "conduction_bottom_at": "near k = (0.43, 0.29, −0.49)", "least_direct_gap_eV": 7.6, "least_direct_gap_at": "near k = (−0.43, 0.53, 0.17)"}, "structure": {"cell": {"a": 6.132, "b": 6.394, "c": 7.46, "alpha": 102.54, "beta": 97.26, "gamma": 102.51}, "sites": [["Dy", "2i", 0.0489, 0.0912, 0.2862], ["Dy", "2i", 0.387, 0.6764, 0.3586], ["B", "2i", 0.1251, 0.3562, 0.6506], ["B", "2i", 0.1611, 0.6819, 0.9264], ["B", "2i", 0.2318, 0.334, 0.9808], ["B", "2i", 0.4957, 0.1464, 0.1909], ["O", "2i", 0.0046, 0.79, 0.0205], ["O", "2i", 0.0373, 0.5368, 0.7479], ["O", "2i", 0.0805, 0.8183, 0.4458], ["O", "2i", 0.2635, 0.2628, 0.7887], ["O", "2i", 0.275, 0.5722, 0.0402], ["O", "2i", 0.2798, 0.4066, 0.5235], ["O", "2i", 0.3114, 0.8688, 0.8782], ["O", "2i", 0.3623, 0.2838, 0.1439], ["O", "2i", 0.4315, 0.045, 0.3254]], "relaxed_in": "r²SCAN", "starting_structure": "a measured one from the Crystallography Open Database"}, "ground_state": {"method": "r²SCAN", "program": "our DFT code", "energy_above_hull_meV_per_atom": 17, "band_gap_eV": 6.34, "magnetic_order_without_4f_moments": "none"}, "notes_on_the_results": {"on_the_method": {"known_error": "In our tests on 19 crystals other than halides to which it gave over 6 eV, HSE06 missed the measured gap, mostly an edge of absorption, by 0.65 eV on average, and was usually too narrow."}}, "run_times": {"this_property": ["Our DFT code, HSE06 single point with band energies (30 atoms, 18 k-points, bands at 11 k-points): 3.3 min on 16 vCPUs (AMD EPYC)."]}}